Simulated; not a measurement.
{"formula": "Cu2CdGeSe3S", "space_group": "Cm", "property": "point defect", "of": {"defect": "interstitial H"}, "method": {"name": "HSE06 supercell at one k-point, with the atoms held where r²SCAN left them after a search in PBEsol, and corrected for its size", "program": "VASP 6.6.1, with our DFT code for the band gap and the permittivities, our DFT code for the step to the valence-band top, and pydefect 0.10.1 for the correction", "known_error": "Hydrogen's levels were 0.09 eV from measured ones on average in eight semiconductors. Any check of this hybrid's levels against measurement, here or in the notes, used r²SCAN's step from the supercell's highest filled level to the valence-band top. None was repeated with the hybrid's own step, which is used here. That step is calculated in our DFT code, and is taken to be the same in VASP."}, "notes": ["Only its likeliest places were calculated, so a lower one may have been missed. Only the nearest neighbours are listed, so longer bonds may be left out.", "The remaining notes are on the crystal's structure and ground state.", "r²SCAN puts Cu's and Ag's filled d levels too high, so such a compound's gap is typically 0.6 to 1.1 eV too narrow, and can close."], "caution": "Some of these results are doubtful; see the notes after them.", "structure": {"cell": {"a": 8.054, "b": 8.074, "c": 6.76, "beta": 126.05}, "sites": [["Cu", "4b", 0, 0.2356, 0], ["Cd", "2a", 0.4869, 0, 0.4781], ["Ge", "2a", 0.9993, 0, 0.4831], ["Se", "2a", 0.6307, 0, 0.2102], ["Se", "4b", 0.1311, 0.2315, 0.757], ["S", "2a", 0.0929, 0, 0.2239]], "relaxed_in": "r²SCAN", "starting_structure": "a calculated one from the Open Quantum Materials Database"}, "values": {"host_band_gap_eV": 1.02, "stable_charges": [1, -1], "further_charges_may_be_stable": true, "transition_levels": [{"charges": "+1/-1", "above_valence_band_eV": 0.96, "below_conduction_band_eV": 0.05}]}, "ground_state": {"method": "r²SCAN", "program": "our DFT code", "energy_above_hull_meV_per_atom": 9, "magnetic_order": "none"}, "notes_on_the_results": {"notes": ["Charges from +1 to −1 were calculated, in a supercell of 48 atoms whose images lie 10.5 Å apart. There, at one mean-value k-point, away from Γ, VASP relaxed eleven defect structures with PBEsol, and then, with r²SCAN, the best at each charge that the defect held. A relaxation stops, often at its first step in the second functional, once it is predicted to gain under 4 meV more in the first or 8 meV in the second, and that gain is counted. One that runs out of steps may have up to 50 meV left. The size correction (after Kumagai and Oba) uses a static permittivity of 11.6 to 12.0 by axis, from our DFT code's perturbation theory with r²SCAN. That functional gives this crystal a direct gap of only 0.30 eV, so the permittivity is a rough one, from a coarse k-mesh that avoids the points of high symmetry.", "VASP then ran HSE06 on three of the defect's structures and on the perfect cell, with the atoms held. Those are the states that were stable in r²SCAN or might become so, and the hybrid hasn't tested any other charge. The valence-band top is the perfect cell's highest level, moved by HSE06's own step from its k-point to the true top, and the gap of 1.0 eV is HSE06's by our DFT code. The step from the perfect cell's highest filled level to the valence-band top is 0.19 eV, by two HSE06 runs in our DFT code on r²SCAN's structures: the perfect supercell at its one k-point, and the crystal's own cell on a k-mesh. Having only one k-point shifts that level, usually downwards through the exact exchange, and counting the step from it cancels that error.", "As the Fermi level rises through the gap, the defect's charge goes from +1 to −1. (+1/−1) lies 0.96 eV above the valence-band top and 0.05 eV below the conduction-band bottom. It takes more than one electron at once, but there the charge 0 lies 0.04 eV higher by a hydrogen-like estimate, so near that a negative U isn't shown.", "Counting from the valence-band top, the study from r²SCAN's energies, in the same gap, has (+1/−1) at 0.92 eV.", "At a charge of +1, it has 1 S at 1.35 Å, and one Cu atom has moved 0.8 Å away from it. At a charge of −1, it has 1 Ge at 1.59 Å.", "The level (+1/−1) lies so near the conduction-band bottom that the charge −1 may not be stable."]}, "run_times": {"this_property": ["Our DFT code, r²SCAN single point (8 atoms, 60 k-points): 16 s on 4 vCPUs (Intel Xeon Platinum 8175M).", "Our DFT code, HSE06 single point with band energies (8 atoms, 80 k-points, bands at 1 k-point): 80 s on 16 vCPUs (AMD EPYC).", "Our DFT code, r²SCAN single point with band energies (8 atoms, 5×5×5 k-mesh, bands at 4 k-points): 15 s on 4 vCPUs (AMD EPYC).", "Our DFT code, r²SCAN DFPT permittivity and Born charges with their ground state (8 atoms, 48 k-points): 2.5 min on 16 vCPUs (AMD EPYC).", "Our DFT code, r²SCAN DFPT Γ-point phonons with their ground state (8 atoms, 48 k-points): 15 min on 16 vCPUs (AMD EPYC).", "pydefect, finite-size charge corrections, 13 runs: 2 s each on 4 vCPUs, summing to 26 s.", "Our DFT code, HSE06 single point of the perfect supercell for the step to the valence-band top (48 atoms, 1 k-point): 47 s on 16 vCPUs (Intel Xeon).", "Our DFT code, HSE06 single point with band edges for the step to the valence-band top (8 atoms, 125 k-points): 50 s on 16 vCPUs (Intel Xeon).", "Its runs, timed or not, include those on the perfect crystal, and the semilocal search for the defect's structures."]}}